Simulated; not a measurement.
{"formula": "SrPd2GaSn", "space_group": "P4/nmm", "property": "Bader charges", "method": {"name": "r²SCAN, with Bader's analysis of the density", "program": "our DFT code", "known_error": "In our tests on over 100 crystals, our DFT code's and VASP's mean charges of an element differed by 0.01 e in the median, and by about 0.3 e at most, in perchlorates, where our DFT code's match a calculation with all the electrons."}, "notes": ["Sites are numbered by element in the order of the structure's list, and are given only where an element's atoms differ by 0.05 e or more.", "A Bader charge is not an oxidation state: in a salt it's usually smaller, and in an alloy it also counts how the atoms share the space.", "Our own script averages the atoms' charges, and gives any maximum of the density on a bond between two like atoms of a non-metal or metalloid to those atoms.", "Electrons between the atoms, as in an electride, count as an atom's unless the density has a maximum there.", "The values leave out spin–orbit coupling."], "values": {"mean_charges_e": {"Sr": 1.42, "Pd": -0.89, "Ga": 0.21, "Sn": 0.15}, "charges_of_unlike_sites_e": {"Pd1": -0.76, "Pd2": -1.02}, "mean_basin_volumes_Å3": {"Sr": 19.1, "Pd": 23.8, "Ga": 18.1, "Sn": 24.0}}, "structure": {"origin_choice": 2, "cell": {"a": 4.605, "c": 10.25}, "sites": [["Sr", "2c", 0.25, 0.25, 0.2528], ["Pd", "2a", 0.75, 0.25, 0], ["Pd", "2c", 0.25, 0.25, 0.6058], ["Ga", "2b", 0.75, 0.25, 0.5], ["Sn", "2c", 0.25, 0.25, 0.8673]], "relaxed_in": "r²SCAN", "starting_structure": "a calculated one from the Open Quantum Materials Database"}, "ground_state": {"method": "r²SCAN", "program": "our DFT code", "energy_above_hull_meV_per_atom": 38, "magnetic_order": "none"}, "run_times": {"this_property": ["Our DFT code, r²SCAN single point with Bader charges (10 atoms, 432 k-points): 32 s on 4 vCPUs (AMD EPYC)."]}}